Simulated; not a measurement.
{"formula": "ZrTiNi2", "space_group": "P2_1/m", "property": "Bader charges", "method": {"name": "r²SCAN, with Bader's analysis of the density", "program": "our DFT code", "known_error": "In our tests on over 100 crystals, our DFT code's and VASP's mean charges of an element differed by 0.01 e in the median, and by about 0.3 e at most, in perchlorates, where our DFT code's match a calculation with all the electrons."}, "notes": ["Sites are numbered by element in the order of the structure's list, and are given only where an element's atoms differ by 0.05 e or more.", "A Bader charge is not an oxidation state: in a salt it's usually smaller, and in an alloy it also counts how the atoms share the space.", "Our own script averages the atoms' charges, and gives any maximum of the density on a bond between two like atoms of a non-metal or metalloid to those atoms.", "Electrons between the atoms, as in an electride, count as an atom's unless the density has a maximum there."], "caution": "The crystal's structure or ground state is in some doubt; see the notes after the results.", "values": {"mean_charges_e": {"Zr": 1.47, "Ti": 1.31, "Ni": -1.39}, "charges_of_unlike_sites_e": {"Ni1": -1.42, "Ni2": -1.37}, "mean_basin_volumes_Å3": {"Zr": 14.4, "Ti": 10.6, "Ni": 17.6}}, "structure": {"cell": {"a": 5.166, "b": 3.996, "c": 6.258, "beta": 111.38}, "sites": [["Zr", "2e", 0.2184, 0.25, 0.4172], ["Ti", "2e", 0.2232, 0.25, 0.9231], ["Ni", "2e", 0.6621, 0.25, 0.2706], ["Ni", "2e", 0.6744, 0.25, 0.827]], "relaxed_in": "r²SCAN", "starting_structure": "a calculated one from the Alexandria database"}, "ground_state": {"method": "r²SCAN", "program": "our DFT code", "energy_above_hull_meV_per_atom": 5, "magnetic_order": "none"}, "notes_on_the_results": {"notes": ["The remaining notes are on the crystal's structure and ground state.", "Learned potentials relaxed some other structures of this formula and put them higher, and DFT didn't calculate them, so one may still be lower."]}, "run_times": {"this_property": ["Our DFT code, r²SCAN single point with Bader charges (8 atoms, 720 k-points): 14 s on 16 vCPUs (AMD EPYC)."]}}